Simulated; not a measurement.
{"formula": "Cs4La3AcTe8", "space_group": "R-3m", "property": "relaxed structure and formation energy", "method": {"name": "r²SCAN+rVV10", "program": "dft", "known_error": "On compounds with a large volume per atom in our tests, it missed measured formation enthalpies by 0.06 eV per atom and volumes by 1.7% on average."}, "notes": ["A learned potential took the relaxation's first steps, and DFT finished it. No distortion of lower symmetry was looked for, except any that an order of spins or orbitals brings, so the crystal may be unstable against one.", "The values with spin–orbit coupling rest on a further run, with no atom moved. All the others leave it out.", "The hull is built from a list of measured and predicted phases of these elements, in the same method. Most of those were relaxed by a learned potential and then loosely by DFT, which in a few left the potential's cell as it was.", "A label such as Cs1 counts that element's sites, in the structure's order.", "The formation energy is relative to bcc Cs, double hcp La, fcc Ac and trigonal Te.", "Our list of phases has no other structure of this formula, so none was compared.", "Actinium has no stable isotope, so this crystal is radioactive.", "The gap in r²SCAN+rVV10 is typically 20 to 30% too narrow, by our tests.", "With spin–orbit coupling a gap in r²SCAN+rVV10 is usually too narrow, so it needn't be nearer the real one than the gap without."], "caution": "Some of these results are doubtful; see the notes after them.", "structure": {"cell": {"a": 9.529, "c": 26.588}, "sites": [["Cs", "3a", 0, 0, 0], ["Cs", "9e", 0.5, 0, 0], ["La", "9d", 0.5, 0, 0.5], ["Ac", "3b", 0, 0, 0.5], ["Te", "6c", 0, 0, 0.2325], ["Te", "18h", 0.1633, 0.8367, 0.0997]], "relaxed_in": "r²SCAN+rVV10", "before_relaxation": {"source": "a calculated one from the Alexandria database", "space_group": "R-3m", "cell": {"a": 9.612, "c": 26.814}, "sites": [["Cs", "3a", 0, 0, 0], ["Cs", "9e", 0.5, 0, 0], ["La", "9d", 0.5, 0, 0.5], ["Ac", "3b", 0, 0, 0.5], ["Te", "6c", 0, 0, 0.2316], ["Te", "18h", 0.1633, 0.8367, 0.1006]]}}, "values": {"formation_energy_eV_per_atom": -1.762, "energy_above_hull_meV_per_atom": 2, "cohesive_energy_eV_per_atom": 4.24, "band_gap_eV": 1.95, "density_g_per_cm3": 5.23, "volume_Å3_per_atom": 43.56, "magnetic_order": "none", "formation_energy_with_spin_orbit_eV_per_atom": -1.757, "band_gap_with_spin_orbit_eV": 1.67, "dimensions_of_bonding": 3, "is_polar": false, "nearest_neighbours_Å": {"La–Te": 3.25, "Ac–Te": 3.32, "Cs–Te": 3.78}, "neighbours": {"Cs1": "6 Te at 3.78 Å [CsTe₆ octahedron, angles 76 to 104°]", "Cs2": "6 Te at 3.84 Å [CsTe₆ octahedron, angles 77 to 103°]", "La": "6 Te (4 at 3.25 and 2 at 3.26 Å) [LaTe₆ octahedron, angles 86 to 94°]", "Ac": "6 Te at 3.32 Å [AcTe₆ octahedron, angles 86 to 94°]", "Te1": "3 La at 3.26 Å and 3 Cs at 3.84 Å", "Te2": "2 La at 3.25 Å, 1 Ac at 3.32 Å and 3 Cs (1 at 3.78 and 2 at 3.84 Å)"}, "lowest_mixture_of_other_formulas": [{"formula": "CsLaTe2", "space_group": "R-3m", "share_of_atoms": 0.75, "formation_energy_eV_per_atom": -1.759, "structure_is_by_analogy": true}, {"formula": "CsAcTe2", "space_group": "R-3m", "share_of_atoms": 0.25, "formation_energy_eV_per_atom": -1.78, "structure_is_by_analogy": true}], "energy_above_that_mixture_meV_per_atom": 2}, "notes_on_the_results": {"notes": ["Through its 6 Te, La shares edges with 4 La and 2 Ac. Through its 6 Te, Ac shares edges with 6 La. That count leaves out Cs.", "No moments survive from a start with parallel spins.", "Whether the band gap is direct is left open, since the calculated cell is nearly 4 copies of a smaller one, whose bands it folds together."]}, "run_times": {"relaxation_and_ground_state": ["The learned potential PET-MAD, first guess at the structure, which DFT may not use (16 atoms): 7 s on 4 vCPUs (AMD EPYC).", "r²SCAN+rVV10 single point, 2 runs (16 atoms): 57 s (2×2×2 k-mesh) and 2.0 min (16 k-points, spin-polarised) on 4 vCPUs (Intel Xeon).", "r²SCAN+rVV10 relaxation, 2 runs (16 atoms): 46 s (4×4×4 k-mesh, 2 steps) and 71 s (16 k-points, 8 steps) on 16 vCPUs.", "r²SCAN+rVV10 single point with band energies (16 atoms, 16 k-points, bands at 26 k-points): 31 s on 16 vCPUs (Intel Xeon).", "r²SCAN+rVV10 single point with band energies (16 atoms, 16 k-points, bands at 9 k-points): 69 s on 4 vCPUs (Intel Xeon).", "r²SCAN+rVV10+SOC single point with band energies, 2 runs (16 atoms, 2×2×2 k-mesh): 1.9 min (bands at 9 k-points) and 14 min (with a search for the band edges over many further k-points) on 16 vCPUs (Intel Xeon).", "Together these used 5.2 vCPU-hours."]}}